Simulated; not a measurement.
{"formula": "Ca5Si2O8(SO4)", "space_group": "Pnma", "property": "lattice thermal conductivity", "of": {"temperature_K": 300}, "method": {"name": "the phonons' Boltzmann equation with three-phonon, four-phonon and isotope scattering, and wave-like tunnelling between branches, on forces from r²SCAN", "program": "The DFT code, and phono3py 4.13, with our own scripts for the force constants, the four-phonon rates and the isotopes' scattering", "known_error": "In our test of r²SCAN near 300 K on 44 crystals that are bonded in three dimensions, it lay typically 13% above single crystals' measured values and 50% above polycrystals', and one in ten was off by a factor of 2. Our first tests had four-phonon rates from the quartic constants alone. With this record's method, on r²SCAN's or r²SCAN+rVV10's forces from the DFT code, 68 crystals' conductivities near 300 K lay a median of 12% above their measured values, and missed them by a factor of 1.3 on average. Most of those have no molecular ion."}, "notes": ["The conductivity is a mean over directions, for the perfect lattice as it is at 0 K, whether or not that survives to this temperature.", "The force constants were fitted to the forces in 36 randomly displaced supercells, with Born charges found by perturbation theory with r²SCAN.", "The strongest bonds set the cubic forces' share, which says little of a loosely held atom.", "The carriers' medians are weighted by the heat that each mode carries, and that of the free path needn't be the product of the other two. These medians follow whichever modes still carry the heat, so more scattering can raise them.", "Branches are counted from the lowest at each wavevector.", "The phonons' mesh has 45 wavevectors, and a listed mode's share of the heat is that of all its equivalent wavevectors together. The modes nearest Γ also stand for the longer waves that the mesh misses, so their shares, and those of the lowest frequencies, depend on the mesh. The four-phonon rates are sampled at random, so the lifetime and share of a mode that is scattered mostly that way can be far off.", "Tunnelling between branches is in the conductivity, and is left out of the shares of the heat and of the medians.", "An element's sites are numbered in the order in which the structure lists them.", "Wavevectors q are in the reciprocal axes of the conventional cell.", "The remaining notes are on the crystal's structure and ground state.", "The gap in r²SCAN is typically 20 to 30% too narrow, by our tests."], "values": {"conductivity_W_per_m_K": 1.3, "conductivity_by_axis_W_per_m_K": {"a": 1.3, "b": 1.2, "c": 1.3}, "isotopically_pure_conductivity_W_per_m_K": 1.3, "conductivity_in_100_nm_grains_W_per_m_K": 1.2, "conductivity_by_axis_within_one_100_nm_grain_W_per_m_K": {"a": 1.3, "b": 1.2, "c": 1.2}, "frequency_below_which_heat_is_carried_in_100_nm_grains_cm-1": {"50%": 81, "90%": 346}, "percent_of_heat_by_the_lowest_three_branches_in_100_nm_grains": 22, "lattice_thermal_diffusivity_mm2_per_s": 0.59, "isochoric_heat_capacity_MJ_per_m3_K": 2.18, "heat_carriers": {"median_free_path_nm": 4.0, "median_speed_km_per_s": 2.1, "median_lifetime_ps": 1.7, "percent_of_heat_capacity_that_carries_half_the_heat": 1.3}, "frequency_below_which_heat_is_carried_cm-1": {"50%": 78, "90%": 344}, "percent_of_heat_by_frequency_cm-1": {"0 to 50": 29, "50 to 100": 35, "100 to 150": 9, "150 to 200": 6, "200 to 250": 5, "250 to 300": 3, "300 to 350": 5, "350 to 400": 2, "400 to 450": 1, "450 to 500": 1, "over 500": 5}, "percent_of_heat_by_branch": {"1": 10, "2": 6, "3": 9, "4": 12, "5": 8, "6": 4, "7 to 240": 51}, "modes_that_carry_the_most_heat": [{"branch": 1, "at": "q = (0, 1/3, 0)", "equivalent_wavevectors": 2, "frequency_cm-1": 27, "speed_km_per_s": 3.6, "lifetime_ps": 14, "percent_of_heat": 6.4}, {"branch": 4, "at": "q = (1/5, 0, 1/3)", "equivalent_wavevectors": 4, "frequency_cm-1": 58, "speed_km_per_s": 3.7, "lifetime_ps": 3.3, "percent_of_heat": 4.0}, {"branch": 4, "at": "q = (0, 0, 1/3)", "equivalent_wavevectors": 2, "frequency_cm-1": 45, "speed_km_per_s": 3.9, "lifetime_ps": 4.1, "percent_of_heat": 3.7}, {"branch": 2, "at": "q = (1/5, 1/3, 0)", "equivalent_wavevectors": 4, "frequency_cm-1": 38, "speed_km_per_s": 2.7, "lifetime_ps": 4.7, "percent_of_heat": 2.8}, {"branch": 3, "at": "q = (1/5, 0, 0)", "equivalent_wavevectors": 2, "frequency_cm-1": 37, "speed_km_per_s": 3.7, "lifetime_ps": 3.5, "percent_of_heat": 2.5}, {"branch": 5, "at": "q = (0, 1/3, 0)", "equivalent_wavevectors": 2, "frequency_cm-1": 49, "speed_km_per_s": 4.4, "lifetime_ps": 3.2, "percent_of_heat": 2.2}, {"branch": 1, "at": "q = (1/5, 0, 0)", "equivalent_wavevectors": 2, "frequency_cm-1": 32, "speed_km_per_s": 2.8, "lifetime_ps": 5.0, "percent_of_heat": 2.0}, {"branch": 12, "at": "q = (0, 1/3, 1/3)", "equivalent_wavevectors": 4, "frequency_cm-1": 91, "speed_km_per_s": 3.9, "lifetime_ps": 1.4, "percent_of_heat": 2.0}], "heat_capacity_weighted_anharmonic_linewidth_percent_of_frequency": 3.1, "cubic_forces_at_classical_thermal_displacements_percent_of_harmonic": 14, "four_phonon_percent_of_heat_carrying_phonons_scattering": 24, "tunnelling_percent_of_conductivity": 49}, "structure": {"cell": {"a": 6.834, "b": 15.364, "c": 10.167}, "sites": [["Ca", "4c", 0.0482, 0.25, 0.1896], ["Ca", "8d", 0.1366, 0.5867, 0.5678], ["Ca", "8d", 0.144, 0.5963, 0.1589], ["Si", "8d", 0.1534, 0.5747, 0.8668], ["S", "4c", 0.0183, 0.25, 0.587], ["O", "4c", 0.2334, 0.25, 0.6015], ["O", "4c", 0.4556, 0.25, 0.0528], ["O", "8d", 0.0322, 0.1098, 0.0451], ["O", "8d", 0.0625, 0.6704, 0.3516], ["O", "8d", 0.1112, 0.0085, 0.7695], ["O", "8d", 0.1812, 0.0503, 0.4764], ["O", "8d", 0.2144, 0.6543, 0.7691]], "relaxed_in": "r²SCAN", "starting_structure": "a measured one from the Crystallography Open Database"}, "ground_state": {"method": "r²SCAN", "program": "dft", "energy_above_hull_meV_per_atom": 2, "magnetic_order": "none"}, "notes_on_the_results": {"notes": ["The isotopes' scattering is by Tamura's formula, with each atom's density of modes from our own sum over 4,166 wavevectors, in place of phono3py's widths.", "The four-phonon rates are our own sum of the golden rule. Beside the quartic constants, their amplitude has the cubic ones in second order, which cancel much of the quartic term where stiff bonds swing.", "Resonances, which the three-phonon rates already count, are subtracted from the four-phonon ones, and a rate that then falls below zero is set to zero.", "The conductivity may not be converged, since the mesh of phonons has only 45 wavevectors.", "The conductivity would be 21% higher without four-phonon scattering, and unchanged in the relaxation-time approximation.", "Our own correction for the longest sound waves, which phono3py's mesh samples poorly, gives 8% of the conductivity.", "The grains' walls are taken to scatter every phonon. The conductivity in grains includes 0.63 W/(m K) of tunnelling, which was calculated again with the walls' scattering added to the modes' widths. The values by axis within one grain include tunnelling.", "Tunnelling isn't calculated again for the mean values without four-phonon scattering and with one isotope of each element, but is held at 0.63 W/(m K).", "By the fitted force constants, the lowest optical mode at Γ is 28 cm⁻¹, with 72% of its kinetic energy on O (42% on O4 and 26% on O1) and 21% on S; and the lowest mode of the waves that double the cell, at q = (0, 1/2, 0), is 36 cm⁻¹, with 72% of its kinetic energy on O (38% on O4 and 28% on O1) and 20% on S. Under 40 cm⁻¹ the fit can be off by tens of cm⁻¹, and can hide a weak instability. A mode can be low because its atoms are heavy, so these shares needn't show which atom is held most loosely.", "A separate calculation of its harmonic spectrum, by frozen waves, found no imaginary mode at its own wavevectors."]}, "run_times": {"this_property": ["Drawing of randomly displaced supercells: 13 s on 4 vCPUs (Intel Xeon).", "r²SCAN single point, 25 runs: from 40 s to 5.4 min (both of those: 240 atoms, 1 k-point) on 4 vCPUs, summing to 54 min.", "r²SCAN single point, 13 runs: from 17 s (240 atoms, 1 k-point) to 4.2 min (400 atoms, 2 k-points) on 16 vCPUs, summing to 14 min.", "r²SCAN single point, 2 runs: 3 s (320 atoms, 1 k-point) and 4 s (400 atoms, 2 k-points) on one H100 GPU.", "r²SCAN DFPT permittivity and Born charges with their ground state (80 atoms, 12 k-points, further k-points of its own for the field's response): 5 s on one H100 GPU.", "phono3py and our own script, phonon Boltzmann transport with three-phonon scattering and randomly sampled four-phonon processes, after a fit of force constants to given forces (80 atoms, 45 three-phonon q-points): 47 min on 16 vCPUs (Intel Xeon).", "Together these used 20 vCPU-hours and 13 s of an H100."]}}